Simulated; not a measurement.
{"material": "amorphous Si₈₁Ca₁₉ oxynitride with 77% N", "family": "silicate glasses and oxynitrides", "design": {"base": "Si", "second": "Ca", "second_percent": 19, "third": null, "third_percent": 0, "fourth": null, "fourth_percent": 0, "nitrogen": 77}, "nominal_atomic_percent": {"Ca": 8.24, "N": 43.62, "O": 13.03, "Si": 35.11}, "method": "One cell of this glass, which learned potentials quenched from the melt and DFT then relaxed. One cell's values scatter about the glass's. Springs kept the hot anions from pairing. So fast a quench leaves more disorder than a real glass has, and the composition may really crystallise or unmix. VASP then calculated the cells in r²SCAN+rVV10 at one k-point, without spin. A cell counts as relaxed if no force is over 0.15 eV/Å. A learned potential proposes how the ions follow a strain or a field, and directions in which it slides are pinned. That can leave one cell's modulus a fifth too high. The moduli are Voigt's averages, an upper bound. Neighbours are counted within 1.32 times the cation's usual distance to its three nearest anions, and their means are over the cations. The mean bond length averages each kind of bond's median. The formation energy is from the elements' crystals and molecules, whose runs had their own cutoff and k-meshes, with no correction. The electrons' responses are plain r²SCAN's. The spectrum is of independent electrons on a finer mesh, with the empty bands raised by HSE06's shift. Tauc's line is fitted where α is 30,000 to 200,000 per cm, and no gap is given where it ends well below the cells' lowest transitions. The index is at 633 nm, from ε∞ in a finite field, with that spectrum's dispersion.", "check_against_measurements": {"summary": "Against measurements on dense films and bulk glasses of oxides and oxynitrides, this method's mean error, and its root-mean-square error in a change, were: density 1% low and 5% (45 cases); Young's modulus 18% low and 21% (29 cases); index 1% high and 3% (34 cases); dielectric constant κ 3% low and 37% (76 cases); Tauc gap 13% low and 23% (31 cases, and 1 with no value). Over amorphous materials of all sorts, they were 1% high and 2% for 50 bond lengths, and 1% high and 13% for 53 coordination numbers. No formation energy or thermal conductivity was compared.", "properties": {"density": {"bar": "met", "least_change_taken_as_resolved": "12%"}, "Young's modulus": {"bar": "missed, with an error in a change of 21% (23% among films), against a bar of 11% and 64% for predicting no change", "least_change_taken_as_resolved": "26%"}, "refractive index": {"bar": "missed, with an error in a change of 4.1% among films, against a bar of 3.5% and 19% for predicting no change", "least_change_taken_as_resolved": "7%"}, "dielectric constant κ": {"bar": "missed, with an error in a change of 37% (45% among films), against a bar of 15% and 90% for predicting no change", "least_change_taken_as_resolved": "45%"}, "Tauc gap": {"bar": "missed, with an error in a change of 23%, against a bar of 9% and 39% for predicting no change", "least_change_taken_as_resolved": "26%"}, "mean bond length": {"bar": "missed, with an error in a change of 2.7% among films, against a bar of 2% and 22% for predicting no change", "least_change_taken_as_resolved": "4%"}, "mean coordination number": {"bar": "missed, with an error in a change of 13% (15% among films), against a bar of 10% and 69% for predicting no change", "least_change_taken_as_resolved": "17%"}}}, "atoms_in_the_cell": {"Ca": 9, "N": 44, "O": 13, "Si": 35}, "density_g_per_cm3": 2.968, "youngs_modulus_gpa": 173.215, "mean_coordination": 4.5, "mean_bond_length_angstrom": 1.972, "formation_energy_ev_per_atom": -1.55, "bulk_modulus_gpa": 123.587, "shear_modulus_gpa": 68.388, "hse06_gap_between_levels_at_gamma_ev": 0.48, "failures": ["It gave no response to a field. Its gap in r²SCAN is under 0.25 eV, which is too narrow for a finite field."], "structure_from_the_learned_potential": {"cubic_cell_side_angstrom": 10.663, "positions_angstrom": {"Ca": [[1.6, 7.95, 5.399], [3.179, 4.952, 5.485], [8.527, 3.687, 10.07], [0.633, 1.261, 10.082], [8.243, 3.082, 4.034], [4.438, 7.388, 0.032], [7.544, 10.429, 6.137], [6.462, 5.104, 2.065], [3.186, 2.659, 8.115]], "N": [[9.17, 7.958, 1.875], [6.118, 5.79, 9.591], [9.113, 1.744, 8.66], [8.357, 5.776, 0.467], [2.697, 8.045, 2.463], [0.934, 9.395, 0.514], [5.313, 3.707, 8.274], [2.927, 8.842, 7.314], [6.948, 0.852, 1.929], [9.012, 9.74, 8.121], [3.419, 1.965, 3.8], [4.113, 6.341, 7.574], [5.405, 8.457, 8.69], [1.485, 3.494, 6.336], [2.316, 7.212, 9.808], [8.345, 6.755, 8.236], [5.933, 3.038, 3.056], [0.054, 8.172, 7.124], [1.447, 2.028, 1.575], [10.032, 7.913, 9.893], [2.942, 10.444, 1.885], [4.272, 1.655, 1.086], [6.759, 5.081, 6.814], [4.078, 6.869, 4.43], [0.264, 3.569, 3.618], [7.43, 8.323, 10.394], [9.011, 10.539, 0.244], [9.5, 4.268, 7.557], [0.32, 9.441, 3.371], [3.073, 0.435, 9.38], [3.499, 0.706, 6.515], [3.607, 4.759, 9.858], [9.367, 2.54, 1.128], [7.401, 2.348, 6.51], [5.712, 0.609, 4.615], [3.19, 9.931, 4.5], [5.429, 9.012, 3.146], [8.038, 9.771, 3.79], [8.468, 5.451, 3.28], [4.872, 3.262, 5.67], [6.229, 3.38, 0.343], [9.653, 1.164, 3.083], [1.085, 1.191, 4.752], [5.348, 8.814, 5.999]], "O": [[6.87, 7.06, 4.615], [0.141, 5.783, 2.007], [0.995, 3.131, 8.932], [6.855, 0.155, 9.241], [1.495, 5.503, 7.962], [1.011, 5.945, 4.71], [9.443, 7.634, 4.555], [9.749, 2.39, 5.766], [9.871, 10.378, 5.674], [2.517, 5.172, 2.886], [5.069, 9.784, 0.239], [1.025, 0.096, 7.7], [4.657, 6.253, 1.842]], "Si": [[1.499, 9.263, 2.04], [6.13, 3.402, 6.759], [7.589, 6.637, 9.878], [5.459, 7.825, 4.532], [2.804, 5.881, 8.885], [2.925, 1.594, 2.18], [0.57, 2.789, 5.163], [4.416, 8.113, 7.435], [10.45, 9.829, 7.129], [1.014, 8.083, 10.2], [5.062, 2.316, 4.305], [8.909, 2.611, 7.212], [3.471, 6.519, 2.879], [8.499, 0.304, 9.231], [9.002, 8.769, 0.372], [2.69, 0.88, 4.93], [9.507, 7.997, 8.266], [0.908, 5.168, 3.328], [0.65, 4.107, 7.707], [5.562, 5.481, 7.975], [6.575, 10.387, 3.259], [8.381, 6.395, 4.69], [9.285, 8.731, 3.368], [8.408, 5.564, 6.967], [10.504, 0.202, 4.204], [8.671, 1.025, 1.581], [10.661, 2.435, 2.278], [3.75, 9.333, 2.991], [9.199, 6.187, 1.874], [5.844, 2.235, 1.539], [5.225, 4.218, 9.946], [2.684, 10.383, 7.849], [4.552, 10.264, 5.551], [6.223, 9.382, 9.723], [3.842, 0.224, 0.2]]}}, "structure_relaxed_by_dft": {"cubic_cell_side_angstrom": 10.665, "positions_angstrom": {"Ca": [[1.526, 7.965, 5.344], [3.148, 4.953, 5.466], [8.571, 3.711, 10.07], [0.62, 1.273, 10.093], [8.283, 3.095, 3.984], [4.422, 7.513, 0.083], [7.569, 10.446, 6.14], [6.456, 5.134, 2.1], [3.13, 2.639, 8.149]], "N": [[9.16, 7.964, 1.878], [6.08, 5.814, 9.611], [9.125, 1.743, 8.669], [8.336, 5.78, 0.471], [2.723, 8.041, 2.424], [1.013, 9.382, 0.479], [5.302, 3.746, 8.309], [2.888, 8.828, 7.352], [6.96, 0.864, 1.942], [9.018, 9.733, 8.126], [3.425, 1.961, 3.81], [4.103, 6.346, 7.555], [5.378, 8.465, 8.698], [1.478, 3.472, 6.336], [2.341, 7.168, 9.819], [8.333, 6.761, 8.237], [5.948, 3.053, 3.087], [0.077, 8.171, 7.145], [1.459, 2.041, 1.559], [10.034, 7.894, 9.908], [2.955, 10.465, 1.891], [4.287, 1.687, 1.097], [6.772, 5.048, 6.859], [4.119, 6.82, 4.382], [0.256, 3.567, 3.615], [7.408, 8.332, 10.392], [9.025, 10.533, 0.246], [9.497, 4.272, 7.557], [0.335, 9.434, 3.361], [3.071, 0.456, 9.394], [3.504, 0.671, 6.527], [3.571, 4.642, 9.741], [9.368, 2.55, 1.128], [7.374, 2.323, 6.576], [5.732, 0.61, 4.624], [3.199, 9.926, 4.5], [5.443, 9.016, 3.147], [8.055, 9.777, 3.819], [8.474, 5.449, 3.284], [4.853, 3.245, 5.698], [6.256, 3.4, 0.368], [9.673, 1.16, 3.07], [1.078, 1.182, 4.765], [5.32, 8.794, 6.002]], "O": [[6.876, 7.05, 4.634], [0.134, 5.791, 2.0], [0.979, 3.143, 8.929], [6.858, 0.168, 9.226], [1.493, 5.506, 7.922], [1.011, 5.948, 4.701], [9.46, 7.634, 4.561], [9.717, 2.399, 5.759], [9.892, 10.365, 5.681], [2.506, 5.157, 2.878], [5.07, 9.818, 0.229], [1.026, 0.1, 7.73], [4.605, 6.183, 1.752]], "Si": [[1.519, 9.275, 2.032], [6.12, 3.398, 6.773], [7.572, 6.646, 9.887], [5.467, 7.816, 4.522], [2.807, 5.89, 8.816], [2.931, 1.616, 2.184], [0.555, 2.778, 5.157], [4.418, 8.115, 7.427], [10.459, 9.832, 7.143], [1.014, 8.039, 10.214], [5.066, 2.303, 4.311], [8.91, 2.607, 7.225], [3.469, 6.497, 2.846], [8.51, 0.298, 9.236], [8.977, 8.763, 0.375], [2.682, 0.873, 4.926], [9.513, 7.992, 8.276], [0.897, 5.158, 3.315], [0.636, 4.108, 7.689], [5.568, 5.522, 7.981], [6.599, 10.391, 3.268], [8.396, 6.392, 4.696], [9.296, 8.732, 3.371], [8.424, 5.574, 6.97], [10.505, 0.194, 4.198], [8.681, 1.025, 1.58], [0.008, 2.434, 2.267], [3.762, 9.338, 2.985], [9.19, 6.191, 1.874], [5.861, 2.249, 1.563], [5.259, 4.238, 9.985], [2.678, 10.401, 7.879], [4.574, 10.265, 5.533], [6.22, 9.404, 9.714], [3.847, 0.26, 0.218]]}}, "run_times": ["melt and quench on the learned potential PET-MAD-S 1.6 (with VASP's single points, to correct its pressure), 6 runs (97 to 104 atoms): 3,283 to 6,661 s each on 4 vCPUs (AMD EPYC, Intel Xeon).", "r²SCAN+rVV10 relaxation in VASP, 6 runs (97 to 104 atoms): 339 to 1,431 s each on 16 vCPUs (AMD EPYC, Intel Xeon).", "r²SCAN response to a field in VASP, 3 runs (97 to 104 atoms): 1,112 to 1,465 s each on 16 vCPUs (AMD EPYC).", "r²SCAN+rVV10 force constants in VASP, 3 runs (97 to 104 atoms): 435 to 548 s each on 16 vCPUs (AMD EPYC, Intel Xeon).", "r²SCAN+rVV10 elastic constants in VASP, 6 runs (97 to 104 atoms): 571 to 6,803 s each on 16 vCPUs (AMD EPYC).", "HSE06 levels in VASP, 4 runs (97 to 104 atoms): 102 to 819 s each on 16 vCPUs (AMD EPYC, Intel Xeon).", "r²SCAN optical spectrum in VASP, 4 runs (97 to 104 atoms): 402 to 844 s each on 16 vCPUs (AMD EPYC).", "r²SCAN response to a field in VASP, with no result: 147 s on 16 vCPUs (AMD EPYC)."]}